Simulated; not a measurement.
{"formula": "CsScV2O7", "space_group": "C2", "property": "band gap", "method": {"name": "HSE06, without phonons or spin–orbit coupling, but for the values that name the coupling", "program": "dft"}, "caution": "The crystal's structure or ground state is in some doubt; see the notes after the results.", "structure": {"cell": {"a": 7.86, "b": 8.98, "c": 5.851, "beta": 93.62}, "sites": [["Cs", "2a", 0, 0, 0], ["Sc", "2b", 0, 0.6321, 0.5], ["V", "4c", 0.1962, 0.2912, 0.5586], ["O", "2b", 0, 0.1915, 0.5], ["O", "4c", 0.1551, 0.4663, 0.6496], ["O", "4c", 0.1756, 0.6935, 0.255], ["O", "4c", 0.1801, 0.7887, 0.6642]], "relaxed_in": "r²SCAN", "starting_structure": "a calculated one from the Open Quantum Materials Database"}, "values": {"band_gap_eV": 5.05, "gap_type": "direct", "valence_top_at": "Γ", "conduction_bottom_at": "Γ", "least_direct_gap_eV": 5.05, "band_gap_with_spin_orbit_eV": 5.05}, "ground_state": {"method": "r²SCAN", "program": "dft", "energy_above_hull_meV_per_atom": 57, "band_gap_eV": 3.83, "magnetic_order": "none"}, "notes_on_the_results": {"notes": ["Spin–orbit coupling doesn't change the gap in r²SCAN on this structure, and so is taken not to change HSE06's.", "The remaining notes are on the crystal's structure and ground state.", "The crystal lies 57 meV per atom above another structure of this formula, one from our own calculations in space group R3m."], "on_the_method": {"known_error": "In our tests on 35 oxides of early transition metals to which it gave over 4 eV, HSE06's gap was always wider than the measured one, mostly an edge of absorption, by 1.0 eV on average."}}, "run_times": {"this_property": ["HSE06 single point with band energies (11 atoms, 30 k-points, bands at 5 k-points): 33 s on 16 vCPUs (Intel Xeon).", "r²SCAN+SOC single point with band energies (11 atoms, 48 k-points, with a search for the band edges over many further k-points): 39 s on 16 vCPUs (Intel Xeon).", "Together these used 19 vCPU-minutes.", "Of these, the runs added for a study of the band edges with spin–orbit coupling (methods run: r²SCAN+SOC) used 10 vCPU-minutes.", "A calculation may also rest on runs that weren't added for it."]}}